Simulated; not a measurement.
{"formula": "C32H28CaO14PbS4", "space_group": "C2/m", "property": "band gap", "method": {"name": "HSE06, without phonons or spin–orbit coupling, but for the values that name the coupling", "program": "dft", "known_error": "In our tests on 150 semiconductors to which it gave 1 to 4 eV, HSE06 missed the measured gap by 0.3 eV on average, and was up to about 1 eV too narrow in ionic ones."}, "notes": ["HSE06's band edges were sought on its k-mesh, at points where the ground state's bands lie at or near their edges, and where its own levels pointed to a narrower gap. So a place that symmetry doesn't fix is usually taken from those bands, and is only rough.", "The change that spin–orbit coupling makes to the gap is from HSE06 made self-consistent with it.", "Coordinates of k are in the reciprocal axes of the conventional cell."], "structure": {"cell": {"a": 11.101, "b": 23.36, "c": 8.164, "beta": 128.5}, "sites": [["Ca", "2a", 0, 0, 0], ["Pb", "2c", 0, 0, 0.5], ["H", "8j", 0.042, 0.4426, 0.184], ["H", "8j", -0.0078, 0.2604, 0.8326], ["H", "8j", -0.0279, 0.4472, 0.3321], ["H", "8j", 0.1178, 0.1252, 0.1384], ["H", "8j", 0.1356, 0.4026, 0.4187], ["H", "8j", 0.1379, 0.3393, 0.0989], ["H", "8j", 0.245, 0.2966, 0.6063], ["C", "8j", 0.073, 0.442, 0.3395], ["C", "8j", 0.0783, 0.2857, 0.8423], ["C", "8j", 0.1119, 0.2745, 0.7074], ["C", "8j", 0.1547, 0.0896, 0.8521], ["C", "8j", 0.1581, 0.3293, 0.9881], ["C", "8j", 0.2009, 0.1504, 0.1412], ["C", "8j", 0.2216, 0.3057, 0.7142], ["C", "8j", 0.2329, 0.1383, 1.0043], ["O", "4i", 0.2621, 0, 0.3033], ["O", "8j", 0.0424, 0.0652, 0.829], ["O", "8j", 0.0977, 0.1939, 0.4704], ["O", "8j", 0.2048, 0.0751, 0.757], ["S", "4h", 0, 0.2249, 0.5], ["S", "4i", 0.2969, 0, 0.5154]], "relaxed_in": "r²SCAN+rVV10", "starting_structure": "a measured one from the Crystallography Open Database"}, "values": {"band_gap_eV": 3.57, "gap_type": "indirect", "valence_top_at": "zone-boundary point k = (0.5, 0.5, −0.5)", "conduction_bottom_at": "Γ", "least_direct_gap_eV": 3.62, "least_direct_gap_at": "near k = (0.45, 0, −0.3)", "band_gap_with_spin_orbit_eV": 3.55, "least_direct_gap_with_spin_orbit_eV": 3.59}, "ground_state": {"method": "r²SCAN+rVV10", "program": "dft", "energy_above_hull_meV_per_atom": 217, "band_gap_eV": 2.62, "band_gap_with_spin_orbit_eV": 2.6, "magnetic_order": "none"}, "run_times": {"this_property": ["HSE06 single point with band energies, 2 runs (80 atoms): 29 s (6 k-points, bands at 2 k-points) and 43 s (12 k-points, bands at 5 k-points) on 32 vCPUs (AMD EPYC).", "HSE06+SOC single point with band energies (80 atoms, 6 k-points, bands at 2 k-points): 2.6 min on 32 vCPUs (AMD EPYC).", "Together these used 2.0 vCPU-hours."]}}